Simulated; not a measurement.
{"material": "amorphous SiO₂/largely crystalline HfO₂ with an oxide layer of 50% Lu and 50% V", "family": "dipole layers between amorphous silica and largely crystalline hafnia", "design": {"dopant": "V", "codopant": "Lu", "share": 50}, "added_cations_1e14_per_cm2": {"Lu": 3.63, "V": 3.63}, "method": "Learned potentials made this structure. NEP89 quenched the two films, and PET-MAD relaxed them, and then, with every mass set to 25 u, melted the middle of the stack at 5000 K, held it at 3200 K for 4.5 ps, cooled it to 1400 K in 9 ps and then to 100 K, and relaxed it. r²SCAN at 500 eV (PAW, Γ point, dipole correction) then relaxed it for up to 12 steps, towards 0.12 eV/Å. Atoms tagged 0 stayed where the potentials put them, and those tagged 2 moved as one body. The undoped stacks' and crystalline oxides' values were calculated beforehand in the DFT code, with the same PAW files. A threshold shift is the vacuum step of a blank, which is the same stack with a layer of HfO₂, less this stack's.", "check_against_measurements": "This method missed its check: for six elements, differences between mean shifts were 0.32 V off, where 0.25 was allowed and predicting no change gives 0.44. That supports a large change's direction, and not its size. The other quantities are unchecked. No measured shift was compared for Lu. No measured shift was compared for V.", "limits": "There is no silicon channel, gate metal or fixed charge, and the layer was put at the interface by hand. The potentials have no explicit long-range electrostatics. PET-MAD's energies favour large dipoles more than r²SCAN's do, so it probably exaggerates differences between layers. The slab's free faces can set its gap. The melt's height is fixed by an assumed volume for each oxide, which the added thickness mostly repeats.", "note": "This is one small glass. Its step scatters from glass to glass by 0.6 to 1.2 V, depending on the layer, so only the mean of many is a prediction. A state's shares are as the DFT code divides it among the atoms, and another division would give other shares.", "zero_of_the_shifts": "The blank only adds HfO₂ to HfO₂, which should shift nothing, yet its vacuum step lies 0.26 ± 0.05 V from that of the stack with no layer, for an unknown cause. So the zero of these shifts is unsure by about that much, and those from the blank were mostly more negative than the measured ones. This layer's mean shift is negative from the blank and positive from the stack with no layer, so the calculation doesn't show which way it moves a threshold.", "threshold_shift_of_all_cells_V": {"mean": -0.132, "standard_error": 0.076, "cells": 128, "mean_from_the_stack_with_no_layer": 0.132}, "r2SCAN": {"vacuum_step_hafnia_less_silica_eV": -1.297, "slab_gap_eV": 2.182, "highest_filled_state_shares": {"O": 0.9, "Si": 0.01, "Hf": 0.02, "V": 0.0, "Lu": 0.07}, "lowest_empty_state_shares": {"O": 0.27, "Si": 0.02, "Hf": 0.0, "V": 0.71, "Lu": 0.0}, "threshold_shift_V": -0.326, "largest_force_left_eV_per_angstrom": 0.069, "dopants": {"Lu": {"effective_coordination_number": 5.28, "oxygen_bond_angstrom": 2.202, "share_of_its_oxygens_on_Si": 0.3, "share_of_its_oxygens_on_Hf": 0.52}, "V": {"effective_coordination_number": 3.95, "oxygen_bond_angstrom": 1.723, "share_of_its_oxygens_on_Si": 0.29, "share_of_its_oxygens_on_Hf": 0.35}}, "Si_O_Si_bridges": 43, "oxygens_on_one_Si": 10, "O_O_bonds": 0}, "structure_from_the_learned_potentials": {"cell_angstrom": [10.5, 10.5, 29.0], "elements": "O Si O Si O O O Si Si Si Si O O O O O O O Si O O O O O O O O Si Si O O O Si Si Si Si O O O O O Si O Si Si O O Si O O O Si Si Si O O Si O O O O O O O O O O Si Si O O Si O O O O Hf O Hf O Hf O O O O O O O Hf O O O O Hf O Hf Hf Hf Hf Hf O O O O O O O O Hf Hf O O O O O O O O Hf Hf O O Hf O Hf O O Hf O Hf O Hf O O Hf O Hf O Hf Hf O Hf O O O O O V V O V O O O O O Lu O V Lu O O O Lu O Lu O O", "tags": "111000110111011110001100110111010010110011110001111000000001000001000001122112111111121221121221221122221211112111222112122222222112112122121122111111111111111111111111", "positions_angstrom": [[4.226, 4.942, 14.206], [6.277, 8.532, 14.608], [6.001, 2.371, 9.657], [8.991, 2.382, 6.199], [5.299, 9.043, 7.098], [9.316, 6.219, 5.113], [8.57, 5.926, 12.186], [8.85, 1.762, 11.648], [4.609, 7.704, 7.681], [1.846, 5.649, 10.814], [4.839, 2.095, 10.793], [1.884, 10.007, 9.9], [9.418, 9.768, 7.46], [9.882, 0.743, 12.271], [6.913, 5.649, 9.491], [1.919, 7.151, 10.181], [4.364, 5.122, 9.367], [3.86, 3.095, 7.986], [1.38, 1.75, 6.558], [6.755, 5.609, 5.105], [3.018, 5.406, 11.927], [4.921, 7.604, 9.279], [10.026, 8.776, 5.112], [5.055, 3.831, 5.846], [5.396, 6.197, 11.542], [8.373, 1.441, 10.102], [8.08, 2.36, 7.553], [6.192, 0.838, 13.11], [9.517, 4.934, 11.321], [1.165, 8.751, 12.085], [10.437, 7.407, 7.31], [3.3, 1.812, 10.326], [5.292, 5.45, 5.779], [2.692, 6.386, 6.13], [2.615, 0.78, 9.25], [8.342, 5.941, 8.739], [6.8, 7.344, 13.631], [9.424, 5.279, 9.723], [0.071, 2.704, 6.471], [8.96, 0.892, 5.494], [1.964, 4.497, 9.647], [7.516, 5.927, 13.413], [0.531, 5.324, 11.684], [1.232, 8.636, 10.519], [9.948, 10.167, 5.962], [8.339, 5.241, 7.298], [8.464, 3.611, 5.28], [7.315, 1.666, 8.883], [7.55, 1.709, 12.729], [4.781, 8.097, 15.128], [7.243, 8.63, 15.9], [4.161, 2.634, 6.464], [5.199, 0.071, 7.613], [8.218, 5.172, 5.679], [0.951, 0.298, 5.96], [2.693, 2.35, 5.792], [10.4, 7.28, 5.68], [2.547, 5.174, 7.223], [3.906, 0.121, 8.591], [10.296, 8.587, 9.731], [8.208, 7.57, 8.579], [5.4, 6.366, 7.146], [3.919, 6.022, 5.096], [6.625, 0.3, 8.32], [1.715, 1.569, 8.121], [2.934, 6.441, 16.54], [4.995, 1.237, 6.487], [9.597, 8.398, 8.31], [3.162, 4.442, 8.551], [3.12, 7.67, 7.024], [1.366, 6.71, 5.278], [5.452, 6.18, 9.911], [2.889, 6.484, 19.531], [1.826, 9.801, 23.9], [1.827, 6.303, 23.904], [10.376, 0.92, 18.091], [1.227, 6.128, 18.143], [1.825, 2.801, 23.901], [6.643, 2.889, 18.56], [2.859, 2.904, 20.076], [3.988, 1.104, 19.782], [0.147, 6.252, 20.158], [9.605, 8.33, 14.553], [7.801, 4.595, 18.254], [6.338, 9.834, 13.63], [4.232, 4.554, 21.891], [5.201, 10.45, 16.336], [9.481, 4.559, 21.89], [2.977, 8.052, 23.476], [5.327, 9.932, 20.029], [0.09, 9.88, 20.241], [9.485, 8.051, 21.891], [0.144, 6.328, 16.512], [2.974, 1.052, 23.473], [6.752, 1.054, 22.087], [4.124, 8.162, 19.707], [0.391, 9.801, 22.371], [5.642, 6.303, 22.375], [1.444, 9.851, 18.692], [9.375, 7.973, 19.74], [9.478, 1.058, 21.888], [1.506, 4.554, 22.086], [9.518, 9.805, 23.839], [9.516, 2.806, 23.84], [2.609, 4.384, 18.052], [9.519, 6.303, 23.846], [0.936, 2.787, 16.527], [8.246, 7.532, 17.938], [9.218, 4.539, 19.827], [3.904, 4.678, 19.78], [6.756, 4.555, 22.085], [5.749, 1.758, 14.376], [2.804, 9.753, 20.135], [0.098, 4.45, 18.4], [4.228, 1.053, 21.89], [7.078, 6.303, 23.904], [4.268, 9.804, 23.848], [2.456, 1.072, 18.362], [1.383, 2.803, 18.632], [8.223, 1.054, 23.472], [8.941, 2.128, 15.573], [4.268, 6.301, 23.844], [8.228, 8.052, 23.475], [1.511, 8.053, 22.085], [2.974, 4.551, 23.475], [7.075, 2.805, 23.902], [6.758, 8.052, 22.086], [5.638, 2.804, 22.374], [7.077, 9.802, 23.901], [9.042, 0.968, 19.747], [5.526, 7.86, 18.242], [5.639, 9.802, 22.376], [5.347, 6.307, 20.294], [5.403, 2.869, 20.228], [0.389, 2.804, 22.372], [8.099, 2.79, 20.046], [8.226, 4.554, 23.474], [1.503, 1.052, 22.084], [9.013, 7.159, 15.909], [0.391, 6.304, 22.375], [6.55, 4.639, 13.246], [6.712, 6.271, 18.735], [4.233, 8.059, 21.894], [4.265, 2.803, 23.843], [8.091, 6.32, 20.187], [5.278, 0.864, 11.778], [0.438, 8.108, 18.38], [10.354, 1.548, 16.307], [4.568, 4.937, 12.555], [7.611, 1.148, 18.184], [3.316, 8.094, 16.142], [4.726, 3.376, 11.805], [4.984, 1.709, 18.078], [8.15, 9.614, 19.647], [3.55, 2.313, 15.902], [9.219, 3.374, 11.676], [3.985, 4.498, 16.349], [6.116, 3.149, 16.388], [5.012, 1.61, 16.193], [0.195, 9.741, 13.565], [2.126, 8.694, 15.257], [5.214, 4.786, 18.2], [3.076, 8.79, 17.804], [7.389, 3.236, 14.662], [0.587, 0.42, 15.35], [6.785, 9.588, 17.885], [8.23, 5.544, 14.867], [0.104, 2.662, 20.215]]}, "structure_after_r2SCAN": {"cell_angstrom": [10.5, 10.5, 29.0], "elements": "O Si O Si O O O Si Si Si Si O O O O O O O Si O O O O O O O O Si Si O O O Si Si Si Si O O O O O Si O Si Si O O Si O O O Si Si Si O O Si O O O O O O O O O O Si Si O O Si O O O O Hf O Hf O Hf O O O O O O O Hf O O O O Hf O Hf Hf Hf Hf Hf O O O O O O O O Hf Hf O O O O O O O O Hf Hf O O Hf O Hf O O Hf O Hf O Hf O O Hf O Hf O Hf Hf O Hf O O O O O V V O V O O O O O Lu O V Lu O O O Lu O Lu O O", "tags": "111000110111011110001100110111010010110011110001111000000001000001000001122112111111121221121221221122221211112111222112122222222112112122121122111111111111111111111111", "positions_angstrom": [[4.339, 5.16, 14.094], [6.272, 8.672, 14.411], [6.005, 2.432, 9.571], [8.991, 2.382, 6.199], [5.299, 9.043, 7.098], [9.316, 6.219, 5.113], [8.603, 6.059, 12.048], [8.929, 1.85, 11.571], [4.609, 7.704, 7.681], [1.868, 5.693, 10.773], [4.842, 2.177, 10.708], [1.882, 10.028, 9.887], [9.418, 9.768, 7.46], [10.018, 0.877, 12.164], [6.921, 5.633, 9.488], [1.953, 7.174, 10.099], [4.369, 5.144, 9.341], [3.86, 3.095, 7.986], [1.38, 1.75, 6.558], [6.755, 5.609, 5.105], [3.033, 5.47, 11.886], [4.935, 7.633, 9.264], [10.026, 8.776, 5.112], [5.055, 3.831, 5.846], [5.394, 6.315, 11.476], [8.396, 1.494, 10.059], [8.08, 2.36, 7.553], [6.251, 0.959, 12.97], [9.558, 5.014, 11.264], [1.217, 8.73, 12.043], [10.437, 7.407, 7.31], [3.296, 1.854, 10.295], [5.292, 5.45, 5.779], [2.692, 6.386, 6.13], [2.62, 0.793, 9.244], [8.342, 5.941, 8.739], [6.8, 7.46, 13.472], [9.475, 5.294, 9.662], [0.071, 2.704, 6.471], [8.96, 0.892, 5.494], [1.972, 4.5, 9.649], [7.536, 6.058, 13.258], [0.557, 5.413, 11.657], [1.252, 8.639, 10.478], [9.948, 10.167, 5.962], [8.339, 5.241, 7.298], [8.464, 3.611, 5.28], [7.314, 1.678, 8.86], [7.626, 1.793, 12.627], [4.744, 8.317, 14.863], [7.188, 8.795, 15.724], [4.161, 2.634, 6.464], [5.199, 0.071, 7.613], [8.218, 5.172, 5.679], [0.951, 0.298, 5.96], [2.693, 2.35, 5.792], [10.4, 7.28, 5.68], [2.547, 5.174, 7.223], [3.906, 0.121, 8.591], [10.304, 8.585, 9.724], [8.208, 7.57, 8.579], [5.4, 6.366, 7.146], [3.919, 6.022, 5.096], [6.625, 0.3, 8.32], [1.715, 1.569, 8.121], [2.945, 6.708, 16.305], [4.995, 1.237, 6.487], [9.597, 8.398, 8.31], [3.162, 4.442, 8.551], [3.12, 7.67, 7.024], [1.366, 6.71, 5.278], [5.465, 6.204, 9.853], [2.89, 6.807, 19.286], [1.812, 10.142, 23.643], [1.813, 6.644, 23.647], [10.376, 1.268, 17.838], [1.226, 6.446, 17.906], [1.81, 3.142, 23.643], [6.637, 3.211, 18.318], [2.84, 3.226, 19.855], [3.965, 1.422, 19.535], [0.139, 6.585, 19.902], [9.554, 8.597, 14.392], [7.802, 4.919, 18.009], [6.402, 9.957, 13.448], [4.217, 4.894, 21.634], [5.147, 10.692, 16.18], [9.466, 4.9, 21.632], [2.962, 8.393, 23.219], [5.322, 10.265, 19.746], [0.092, 10.225, 19.976], [9.47, 8.392, 21.634], [0.153, 6.634, 16.282], [2.959, 1.392, 23.216], [6.737, 1.395, 21.83], [4.107, 8.478, 19.449], [0.376, 10.142, 22.114], [5.627, 6.644, 22.118], [1.438, 10.173, 18.42], [9.377, 8.304, 19.492], [9.463, 1.399, 21.631], [1.492, 4.894, 21.829], [9.503, 10.146, 23.582], [9.501, 3.146, 23.583], [2.611, 4.693, 17.841], [9.504, 6.644, 23.589], [0.985, 3.131, 16.284], [8.267, 7.834, 17.726], [9.208, 4.861, 19.577], [3.908, 4.99, 19.543], [6.741, 4.895, 21.828], [5.789, 1.902, 14.209], [2.795, 10.064, 19.857], [0.1, 4.771, 18.167], [4.213, 1.394, 21.633], [7.064, 6.644, 23.646], [4.254, 10.145, 23.591], [2.447, 1.402, 18.123], [1.38, 3.131, 18.413], [8.208, 1.394, 23.215], [9.034, 2.305, 15.306], [4.254, 6.641, 23.587], [8.213, 8.393, 23.218], [1.496, 8.393, 21.827], [2.959, 4.892, 23.217], [7.06, 3.146, 23.644], [6.744, 8.392, 21.829], [5.623, 3.145, 22.117], [7.062, 10.142, 23.644], [9.03, 1.297, 19.496], [5.516, 8.167, 18.007], [5.624, 10.143, 22.118], [5.338, 6.628, 20.045], [5.388, 3.223, 19.979], [0.374, 3.144, 22.114], [8.082, 3.116, 19.8], [8.211, 4.894, 23.217], [1.488, 1.393, 21.827], [8.982, 7.385, 15.714], [0.376, 6.645, 22.118], [6.602, 4.755, 13.053], [6.715, 6.59, 18.506], [4.219, 8.399, 21.636], [4.25, 3.143, 23.586], [8.081, 6.645, 19.958], [5.318, 0.951, 11.662], [0.439, 8.43, 18.138], [10.467, 1.838, 16.069], [4.613, 5.042, 12.448], [7.6, 1.468, 17.937], [3.291, 8.348, 15.883], [4.751, 3.468, 11.704], [4.956, 2.052, 17.85], [8.149, 9.939, 19.408], [3.564, 2.565, 15.638], [9.255, 3.466, 11.638], [3.997, 4.724, 16.168], [6.125, 3.403, 16.159], [5.009, 1.85, 15.98], [0.358, 9.878, 13.492], [2.096, 8.903, 14.956], [5.227, 5.098, 17.959], [3.045, 9.078, 17.519], [7.435, 3.38, 14.47], [0.77, 0.662, 15.227], [6.773, 9.886, 17.668], [8.243, 5.704, 14.714], [0.079, 2.99, 19.969]]}, "run_times": ["melt and quench of 2 cells with the learned potential PET-MAD, 64 runs (168 atoms): 2,407 to 5,410 s each on 4 vCPUs (AMD EPYC, Intel Xeon).", "r²SCAN relaxation, 128 runs (168 atoms): 108 to 1,601 s each on 16 vCPUs (AMD EPYC, Intel Xeon).", "HSE06 single point, 4 runs (168 atoms): 664 to 1,218 s each on 16 vCPUs (AMD EPYC, Intel Xeon)."]}